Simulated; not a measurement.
{"formula": "Ba2FeS3", "space_group": "Pnma", "property": "orbital make-up of the electronic states", "method": {"name": "r²SCAN+rVV10, with Löwdin's projections of the states", "program": "our DFT code", "known_error": "In our tests on 61 crystals, our DFT code and VASP agreed within 0.05 eV on a centre and 1 point on a share nine times in ten, but another choice of orbitals often changes a share by 10 to 60% of itself, and typically moves a centre by 0.1 eV, or by 0.3 for an early metal's d and 0.7 for a metal's p."}, "notes": ["Our DFT code projects the states on free atoms' orbitals, made orthogonal by Löwdin's method, and our own script averages over energy, so counts and shares are approximate.", "A shell's centre is the mean energy of the middle 80% of its filled states, over all its element's atoms, and its marks are the means around their 10% and 90% points. Its count includes its share of the bonds, so a formally empty shell has one too.", "Energies are from the valence-band top, and states are counted down to −12 eV, or −17 for Ba 5p and S 3p. A shell may have gaps between its marks, so its centre is a mean and needn't be a level. Weight in a distant band can pull a mark far out, and the centre too.", "The shares of the highest filled and the lowest empty state are means over any states that are degenerate with them. Those within 0.3 eV can differ, since a flatter band nearby can outweigh that state.", "The rest of the states lies in shells that aren't named, such as most elements' outer s, or in no orbital, as between the atoms. Most metals' empty p shells aren't projected on, so their neighbours' counts and shares take in part of that weight.", "The empty d shell of Ba is projected on for the shares, and not for the counts.", "The d shell of Ba is wide enough to take in part of the neighbours' states, so its weight in the filled states can be too high.", "These states are calculated without spin–orbit coupling, which would split Ba 5p.", "The remaining notes are on the crystal's structure and ground state.", "r²SCAN's large moments can open a gap in a chalcogenide or pnictide of Fe, Co or Ni that is really a metal, as FeSe is, though a real gap may also be over twice as wide.", "r²SCAN+rVV10 can choose the wrong magnetic order, or give one to a crystal that really has none.", "r²SCAN puts the magnetic metals Cr, Fe and Co too low in energy beside many of their compounds, so this crystal's energy above the hull may be too high."], "values": {"filled_shells": {"Ba 5p": {"electrons_per_atom": 6.0, "centre_eV": -13.14, "lower_mark_eV": -14.0, "upper_mark_eV": -12.0}, "Fe 3d": {"electrons_per_atom": 6.4, "centre_eV": -3.27, "lower_mark_eV": -4.8, "upper_mark_eV": -0.6}, "S 3p": {"electrons_per_atom": 5.3, "centre_eV": -3.02, "lower_mark_eV": -4.8, "upper_mark_eV": -1.6}}, "shares_within_0.3_eV_of_the_valence_band_top_percent": {"Fe 3d": 73, "S 3p": 16, "Ba 5d": 7, "the rest": 4}, "shares_within_0.3_eV_of_the_conduction_band_bottom_percent": {"Fe 3d": 69, "Ba 5d": 13, "S 3p": 12, "the rest": 6}, "shares_of_the_highest_filled_state_percent": {"Fe 3d": 70, "S 3p": 21, "Ba 5d": 4, "the rest": 5}, "shares_of_the_lowest_empty_state_percent": {"Fe 3d": 82, "Ba 5d": 7, "S 3p": 7, "the rest": 4}}, "structure": {"cell": {"a": 12.132, "b": 4.218, "c": 12.316}, "sites": [["Ba", "4c", 0.0109, 0.25, 0.1735], ["Ba", "4c", 0.1737, 0.25, 0.5232], ["Fe", "4c", 0.2562, 0.25, 0.8032], ["S", "4c", 0.1357, 0.25, 0.9474], ["S", "4c", 0.2723, 0.25, 0.2171], ["S", "4c", 0.4394, 0.25, 0.8598]], "relaxed_in": "r²SCAN+rVV10", "starting_structure": "a calculated one from the Open Quantum Materials Database"}, "ground_state": {"method": "r²SCAN+rVV10", "program": "our DFT code", "energy_above_hull_meV_per_atom": 10, "magnetic_order": "antiferromagnetic"}, "notes_on_the_results": {"notes": ["The highest energy at which Ba 5p holds most of the states is −12.79 eV, with no empty range between that and the next filled states."]}, "run_times": {"this_property": ["Our DFT code, r²SCAN+rVV10 single point with density of states, 2 runs (48 atoms, 36 k-points, 175-point k-mesh for the density of states, spin-polarised): 6.2 to 7.3 min each on 16 vCPUs (AMD EPYC).", "Of these, the runs added for the analysis of the shells (methods run: r²SCAN+rVV10) used 2.0 vCPU-hours.", "Of these, the runs added for the analysis of the band edges (methods run: r²SCAN+rVV10) used 1.7 vCPU-hours.", "A calculation may also rest on runs that weren't added for it."]}}